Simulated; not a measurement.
{"formula": "La4Sn2P", "space_group": "C2/m", "property": "relaxed structure and formation energy", "method": {"name": "r²SCAN", "program": "dft", "known_error": "On alloys and other crystals with few anions or none in our tests, it missed measured formation enthalpies by 0.05 eV per atom and volumes by 1.5% on average. Its competing phases and elements may have used any of our builds. Put on one zero, their energies agreed within 0.13 meV per atom in nine of ten, but about one magnetic run in fifty ended in another state."}, "notes": ["A learned potential took the relaxation's first steps, and DFT finished it. No distortion of lower symmetry was looked for, except any that an order of spins or orbitals brings, so the crystal may be unstable against one.", "The values with spin–orbit coupling rest on a further run, with no atom moved and the spins started along c. All the others leave it out.", "The hull is built from a list of measured and predicted phases of these elements, in the same method. Most of those were relaxed by a learned potential and then loosely by DFT, which in a few left the potential's cell as it was.", "The states at the Fermi level are averaged over about 0.1 eV.", "A label such as La1 counts that element's sites, in the structure's order.", "The formation energy is relative to double hcp La, grey Sn and black P (measured enthalpies usually start from red P or else from white P, which lies higher).", "Our list of phases has no other structure of this formula, so none was compared.", "r²SCAN puts grey tin, the reference for Sn, about 0.1 eV per atom too far below white tin, the metal (against the real difference in Mehl et al., arXiv:2010.07168). So a metal's formation energy can be about 0.1 eV too high for each Sn atom, as our fit to measured intermetallics also finds, with a wide scatter. That changes its energy above the hull only where elemental Sn is a competing phase.", "r²SCAN can give a metal moments that are too large, or that the real one lacks, and can choose the wrong order."], "caution": "Some of these results are doubtful; see the notes after them.", "structure": {"cell": {"a": 12.403, "b": 4.654, "c": 9.165, "beta": 122.4}, "sites": [["La", "4i", 0.0887, 0, 0.3678], ["La", "4i", 0.329, 0, 0.9256], ["Sn", "4i", 0.3712, 0, 0.3384], ["P", "2a", 0, 0, 0]], "relaxed_in": "r²SCAN", "before_relaxation": {"source": "a calculated one from the Alexandria database", "space_group": "C2/m", "cell": {"a": 12.139, "b": 4.669, "c": 9.098, "beta": 121.18}, "sites": [["La", "4i", 0.0825, 0, 0.3604], ["La", "4i", 0.33, 0, 0.9308], ["Sn", "4i", 0.3667, 0, 0.3409], ["P", "2a", 0, 0, 0]]}}, "values": {"formation_energy_eV_per_atom": -1.08, "energy_above_hull_meV_per_atom": 74, "cohesive_energy_eV_per_atom": 4.74, "band_gap_eV": 0.0, "states_at_fermi_level_per_eV_per_atom": 0.67, "unenhanced_sommerfeld_coefficient_mJ_per_K2_per_mol_of_atoms": 1.58, "density_g_per_cm3": 6.13, "volume_Å3_per_atom": 31.9, "magnetic_order": "ferromagnetic", "kind_of_order_is_decided_in_this_method": false, "net_moment_μB_per_formula_unit": 1.46, "formation_energy_with_spin_orbit_eV_per_atom": -1.083, "band_gap_with_spin_orbit_eV": 0.0, "states_at_fermi_level_with_spin_orbit_per_eV_per_atom": 0.67, "dimensions_of_bonding": 3, "is_polar": false, "nearest_neighbours_Å": {"La–P": 2.93, "Sn–Sn": 2.97}, "neighbours": {"La1": "1 P at 2.93 Å and 5 Sn (2 at 3.39, 2 at 3.46 and 1 at 3.66 Å)", "La2": "2 P at 2.97 Å (103° apart), 3 Sn (2 at 3.32 and 1 at 3.53 Å) and 3 La (1 at 3.69 and 2 at 3.74 Å)", "Sn": "1 Sn at 2.97 Å and 8 La at 3.32 to 3.66 Å", "P": "6 La (2 at 2.93 and 4 at 2.97 Å) [PLa₆ octahedron, angles 77 to 103°]"}, "lowest_mixture_of_other_formulas": [{"formula": "La4Sn3", "space_group": "I-43d", "share_of_atoms": 0.4, "formation_energy_eV_per_atom": -0.931, "structure_is_by_analogy": true}, {"formula": "La7SnP5", "space_group": "Cmcm", "share_of_atoms": 0.371, "formation_energy_eV_per_atom": -1.594, "structure_is_by_analogy": true}, {"formula": "La5Sn3", "space_group": "P6_3/mcm", "share_of_atoms": 0.229, "formation_energy_eV_per_atom": -0.832, "structure_is_from": "the Materials Project"}], "energy_above_that_mixture_meV_per_atom": 74}, "notes_on_the_results": {"notes": ["The magnetic order is undecided, since a rougher run with opposed spins, which are slight within the atomic spheres, ended near or below parallel spins and wasn't followed up."]}, "run_times": {"relaxation_and_ground_state": ["The learned potential PET-MAD, first guess at the structure, which DFT may not use (7 atoms): 14 s on 4 vCPUs (AMD EPYC).", "r²SCAN single point, 2 runs (7 atoms): 14 s (45 k-points, spin-polarised) and 15 s (200 k-points, light settings) on 4 vCPUs (AMD EPYC).", "r²SCAN single point, 11 runs: from 10 s (7 atoms, 200 k-points, spin-polarised, light settings) to 27 s (14 atoms, 120 k-points, spin-polarised, light settings) on 16 vCPUs (AMD EPYC), summing to 3.0 min.", "r²SCAN relaxation, 2 runs (7 atoms, 6 steps): 14 s (180 k-points) and 31 s (192 k-points, spin-polarised) on 16 vCPUs (AMD EPYC).", "r²SCAN single point with band energies (7 atoms, 450 k-points, bands at 290 k-points, spin-polarised): 38 s on 16 vCPUs (AMD EPYC).", "r²SCAN single point with density of states (7 atoms, 100 k-points, 800-point k-mesh for the density of states, spin-polarised): 17 s on 16 vCPUs (AMD EPYC).", "r²SCAN+SOC single point with density of states (7 atoms, 100 k-points, 800-point k-mesh for the density of states): 47 s on 16 vCPUs (AMD EPYC).", "Together these used 90 vCPU-minutes."]}}